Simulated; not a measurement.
{"formula": "Fe2Rh3", "space_group": "P-3m1", "property": "magnetocrystalline anisotropy and orbital moments", "method": {"name": "r²SCAN with spin–orbit coupling, in the projected form, by second variation, summed by tetrahedra", "program": "dft", "known_error": "On 20 ferromagnetic metals in our tests, given their measured structures and orders, it had the measured easy direction for 16 and the anisotropy constant within a factor of two for 10, but another order can reverse its sign. r²SCAN has no unique form for spins that can tilt. On 60 random magnets with small cells, in the DFT code but with smearing, older PAW data and coarser k-meshes, the spin–orbit part in its multicollinear form, which we trust less, differed from the projected form's by a median of 21%, and had the other sign for 6. In the projected form, second variation came within 10% of self-consistent runs for 56 of the 58 of those that had both."}, "notes": ["The anisotropy is for 0 K, and includes the dipolar energy. We haven't tested the orbital moments against measurements.", "An element's sites are numbered as they come in the structure.", "The remaining notes are on the crystal's structure and ground state.", "r²SCAN puts the magnetic metals Cr, Fe and Co too low in energy beside many of their compounds, so one that has been made can seem unstable, most of all where that element is among its competing phases.", "r²SCAN can give a metal moments that are too large, or that the real one lacks, and can choose the wrong order."], "caution": "Some of these results are doubtful; see the notes after them.", "structure": {"cell": {"a": 2.746, "c": 10.374}, "sites": [["Fe", "2d", "1/3", "2/3", 0.1989], ["Rh", "1a", 0, 0, 0], ["Rh", "2d", "1/3", "2/3", 0.6096]], "relaxed_in": "r²SCAN", "starting_structure": "a calculated one from the Alexandria database"}, "values": {"anisotropy_constant_MJ_per_m3": -1.09, "anisotropy_energy_meV_per_magnetic_atom": -0.23, "easy_plane_at_right_angles_to": "c", "direction_is_clear_of_the_k_point_error": true, "orbital_moments_μB": {"spins along c": {"Fe": 0.059, "Rh1": 0.05, "Rh2": 0.032}, "spins along a": {"Fe": 0.062, "Rh1": 0.057, "Rh2": 0.039}}}, "ground_state": {"method": "r²SCAN", "program": "dft", "energy_above_hull_meV_per_atom": 126, "magnetic_order": "antiferromagnetic"}, "notes_on_the_results": {"notes": ["In the calculated order, spins are parallel out to 5.88 Å, and opposed in all of the Fe–Fe pairs at 6.45 Å and in all at 7.01 Å. The real crystal's pattern can be another.", "Spin–orbit coupling is added to the collinear state by second variation. In r²SCAN the spin moments within atomic spheres are Fe ±3.31, Rh1 ±0.88, Rh2 ±0.57 μB. The magnetic atoms are taken to be those of Fe.", "The spins lie in the plane at right angles to c. Along c they cost 0.230 meV per magnetic atom more, so K = −1.09 MJ/m³, to within about 0.04 from the k-points and how they are summed.", "In meV per magnetic atom, the energy along a less that along c is made of +0.032 from spin–orbit coupling in second variation with smearing, −0.010 from removing the smearing and −0.251 from the dipolar fields between the atoms (without a sample's shape). Half the change in each element's spin–orbit energy is Fe −0.352, Rh +0.375. That splits what two elements cause together equally between them, and would add up to the first part if second order were exact.", "Orbital moments are means over a site's atoms, projected on orthogonalised (Löwdin) atomic orbitals, in second variation, and positive where parallel to the atom's spin.", "The elements' parts nearly cancel, so second variation may be far off a self-consistent result.", "The dipolar part is summed over the spin density of the run without spin–orbit coupling. It leaves out each atom's field on itself, taking an atom to be all the points that lie nearest to it. With touching spheres as the atoms, it would be −0.250 meV per magnetic atom, in place of −0.251.", "In its projected form, r²SCAN sees the spin density only along the direction that is being tested, so a tilt of the spins away from that direction has no exchange field.", "The finest k-mesh has 3,136 points. The directions' energies are summed on it by tetrahedra, which have no smearing but converge more slowly with the k-mesh. The density, the spin and orbital moments and the elements' shares have a Gaussian smearing of 0.1 eV. The PAW data and the cutoff, of 561 eV, are the defaults of the DFT code.", "The remaining notes are on the crystal's structure and ground state.", "The ground state leaves out spin–orbit coupling, which is strong on Rh, and can change or remove the moments, and with them the order and any gap."]}, "run_times": {"this_property": ["r²SCAN single point (10 atoms, 392 k-points, spin-polarised): 19 s on 4 vCPUs (Intel Xeon).", "NumPy and SciPy, dipolar sum over the spin density: 4 s on 4 vCPUs (Intel Xeon).", "r²SCAN single point with force-theorem magnetic anisotropy, continued from the converged state, 2 runs (10 atoms, 392 k-points, spin-polarised): 74 s and 4.9 min (3,136-point k-mesh for the non-self-consistent bands) on 4 vCPUs (Intel Xeon).", "Together these used 26 vCPU-minutes."]}}